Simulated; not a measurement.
{"formula": "Nb2PdS6", "space_group": "C2/m", "property": "orbital make-up of the electronic states", "method": {"name": "r²SCAN+rVV10, with Löwdin's projections of the states", "program": "our DFT code", "known_error": "In our tests on 61 crystals, our DFT code and VASP agreed within 0.05 eV on a centre and 1 point on a share nine times in ten, but another choice of orbitals often changes a share by 10 to 60% of itself, and typically moves a centre by 0.1 eV, or by 0.3 for an early metal's d and 0.7 for a metal's p."}, "notes": ["Our DFT code projects the states on free atoms' orbitals, made orthogonal by Löwdin's method, and our own script averages over energy, so counts and shares are approximate.", "A shell's centre is the mean energy of the middle 80% of its filled states, over all its element's atoms, and its marks are the means around their 10% and 90% points. Its count includes its share of the bonds, so a formally empty shell has one too.", "Energies are from the Fermi level, and states are counted down to −12 eV, or −17 for Nb 4d and S 3p. A shell may have gaps between its marks, so its centre is a mean and needn't be a level. Weight in a distant band can pull a mark far out, and the centre too.", "Densities of states are of both spins, and are converged to about 5%, except beside narrow peaks and in dips. Those at the Fermi level are averaged over about 0.1 eV, so beside a steep edge they take in its tail.", "The rest of the states lies in shells that aren't named, such as most elements' outer s, or in no orbital, as between the atoms. Most metals' empty p shells aren't projected on, so their neighbours' counts and shares take in part of that weight."], "values": {"filled_shells": {"Pd 4d": {"electrons_per_atom": 8.8, "centre_eV": -3.49, "lower_mark_eV": -5.6, "upper_mark_eV": -1.6}, "Nb 4d": {"electrons_per_atom": 3.8, "centre_eV": null, "lower_mark_eV": null, "upper_mark_eV": -1.5}, "S 3p": {"electrons_per_atom": 4.4, "centre_eV": -3.32, "lower_mark_eV": -5.7, "upper_mark_eV": -1.2}}, "states_at_the_fermi_level_per_eV_per_atom": 0.14, "mean_states_per_eV_per_atom_in_ranges_from_the_fermi_level": {"−1.5 to 0 eV": 0.4, "−0.3 to 0 eV": 0.083, "0 to 0.3 eV": 0.14, "0 to 1.5 eV": 0.31}, "shares_at_the_fermi_level_percent": {"Nb 4d": 51, "S 3p": 36, "Pd 4d": 5, "the rest": 8}, "states_at_the_fermi_level_per_eV_per_atom_of_its_element": {"Pd 4d": 0.063, "Nb 4d": 0.33, "S 3p": 0.078}}, "structure": {"cell": {"a": 11.884, "b": 3.28, "c": 9.978, "beta": 115.81}, "sites": [["Pd", "2a", 0, 0, 0], ["Nb", "4i", 0.3158, 0, 0.7076], ["S", "4i", 0.0114, 0, 0.2402], ["S", "4i", 0.2174, 0, 0.1264], ["S", "4i", 0.34, 0, 0.4596]], "relaxed_in": "r²SCAN+rVV10", "starting_structure": "a calculated one from the Materials Project"}, "ground_state": {"method": "r²SCAN+rVV10", "program": "our DFT code", "energy_above_hull_meV_per_atom": 0, "magnetic_order": "none"}, "notes_on_the_results": {"notes": ["Part of Nb 4d lies far down, among the s bands, which pull its lower mark down to −10.4 eV, and can pull its centre too, which comes out at −3.99 eV, so neither is given as a value.", "Within 1.5 eV of the Fermi level the density of states, per eV and atom and averaged over about 0.1 eV, is highest (1.02) at the lower end of that range. Within 1.5 eV of the Fermi level it is lowest (0.071) at −0.20 eV."]}, "run_times": {"this_property": ["Our DFT code, r²SCAN+rVV10 single point with density of states (9 atoms, 12×12×12 k-mesh, 21×21×21 k-mesh for the density of states): 62 s on 16 vCPUs (AMD EPYC)."]}}